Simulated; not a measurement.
{"formula": "Bi2MnTe4", "space_group": "R-3m", "property": "the optical frequencies, with the atoms that move in each", "method": {"name": "lattice dynamics at Γ, starting from the crystal as relaxed in r²SCAN0", "program": "our DFT code", "as_run": ["Our DFT code calculated the vibrations at Γ from displacements in r²SCAN0, for the relaxed crystal, in its magnetic order. The force constants come from a coarser k-mesh than usual, on which soft polar vibrations come out too soft."], "in_general": "The harmonic frequencies at the zone centre of the primitive cell are calculated in the ground state's own method and magnetic order, for a metal or an insulator. They leave out the longitudinal shift, anharmonicity and the rest of the zone, so they can't show that a crystal is stable. Against 15 or more crystals' measurements, r²SCAN's and HSE06's highest frequency was typically 2 or 3% off, more if soft. Our DFT code gives the force constants, or VASP the forces on displaced atoms, from which our own scripts take them. The scripts impose the crystal's symmetry and the acoustic sum rule, and find the modes."}, "notes": ["Our DFT code calculated the vibrations at Γ from displacements in r²SCAN0, for the relaxed crystal, in its magnetic order. The force constants come from a coarser k-mesh than usual, on which soft polar vibrations come out too soft."], "caution": "Some of these results are doubtful; see the notes after them.", "structure": {"cell": {"a": 4.332, "c": 42.663}, "sites": [["Bi", "6c", 0, 0, 0.4202], ["Mn", "3a", 0, 0, 0], ["Te", "6c", 0, 0, 0.1266], ["Te", "6c", 0, 0, 0.2962]], "relaxed_in": "r²SCAN0", "starting_structure": "a measured one from the Crystallography Open Database"}, "values": {"lowest_optical_vibration_at_Γ_in_cm⁻¹": null, "highest_vibration_at_Γ_without_the_longitudinal_shift_in_cm⁻¹": null}, "notes_on_the_results": {"notes": ["This tool's values are printed only as calculated, and are too unsure to count as results. It has a soft vibration that may be polar, which may need a finer k-mesh than is used for a cell of this size.", "Optical vibrations at Γ in cm⁻¹, each with the element that has the largest share of its kinetic energy: 26 (×2, 67% Bi), 45 (52% Bi), 48 (×2, 53% Te), 58 (×2, 81% Te), 90 (79% Te), 92 (×2, 52% Te), 112 (×2, 86% Te), 124 (99% Te), 129 (×2, 50% Mn), 141 (44% Te), 155 (53% Te), 163 (56% Mn). In a polar crystal these are the transverse frequencies.", "Each element's frequency in cm⁻¹, if one of its atoms moved in every primitive cell, all in step, with the other atoms held, as a root mean square over sites and directions: Bi 77, Mn 123 and Te 93. The root mean square of all the frequencies at Γ, with the three acoustic ones as zero, is 94 cm⁻¹."]}, "run_times": {"this_calculation": ["Our DFT code, r²SCAN0 finite-difference Γ-point phonons with their ground state (14 atoms, 16 k-points, spin-polarised): 33 min on 32 vCPUs (Intel Xeon)."]}}